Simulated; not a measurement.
{"formula": "AuGe3Te4", "space_group": "Amm2", "property": "optical response and colour of a metal", "method": {"name": "r²SCAN+rVV10", "program": "dft", "known_error": "In our tests on 21 metals, its reflectance near 633 nm missed the measured one by 4 percentage points in the median, but by 19 to 28 in copper, TiN and AuAl₂, and in an earlier test by 38 in VN."}, "notes": ["The spectrum is that of independent particles, without local fields or spin–orbit coupling. The free electrons' damping isn't calculated, but taken as 0.1 eV. The transitions between bands are smeared by 0.1 eV, and their lifetimes, which would smooth peaks and dips, are left out.", "A reflectance is a flat surface's at normal incidence, and the colour is that of its mirror reflection in daylight. They and ε are means over polarisations. The film is free-standing and has that mean ε, and the sunlight is AM1.5G. The sphere is far smaller than the wavelength, and a value for a range is a mean over photon energy.", "The lowest plasmon is taken as the first energy at which ε₁ rises through zero with an ε₂ under 2, or under 5 if that zero is sharp. The strongest peak of energy loss can lie far higher. Over 8 eV ε₁ often grazes zero, so the plasmon can be many eV wide, and another zero could have counted. Its energy hasn't been tested against measurement."], "values": {"unscreened_plasma_energy_of_free_electrons_eV": 4.9, "least_unscreened_plasma_energy_over_polarisations_eV": 4.54, "polarisation_of_plasmon_and_onset": "along b", "lowest_plasmon_eV": 16.81, "interband_onset_eV": null, "reflectance_percent": {"450 nm": 75, "550 nm": 73, "633 nm": 72, "650 nm": 72}, "permittivity_at_633_nm": {"ε1": -18, "ε2": 36}, "interband_ε2": {"0.5 eV": 38, "0.75 eV": 82, "1 eV": 98, "1.25 eV": 68, "1.5 eV": 54, "2 eV": 35, "3 eV": 14, "5 eV": 2.5}, "plasmonic_quality_−ε1/ε2_at_633_nm": 0.48, "colour_CIELAB": {"L*": 88, "a*": 0, "b*": -2, "C*": 2}, "sunlight_absorbed_by_an_opaque_piece_percent": 26, "daylight_through_a_10_nm_film_percent": 11, "width_of_hyperbolic_range_eV": 0.0, "absorption_of_a_small_sphere_in_water_um2_per_um3": {"400 to 700 nm": 7.7, "700 to 1350 nm": 2.3}, "mean_interband_ε2_from_800_to_2500_nm": 72}, "structure": {"cell": {"a": 4.138, "b": 11.767, "c": 8.24}, "sites": [["Au", "2a", 0, 0, 0], ["Ge", "2a", 0, 0, 0.4989], ["Ge", "4e", 0.5, 0.2495, 0.2573], ["Te", "2b", 0.5, 0, 0.2439], ["Te", "2b", 0.5, 0, 0.7512], ["Te", "4d", 0, 0.2508, 0.9943]], "relaxed_in": "r²SCAN+rVV10", "starting_structure": "a calculated one from the Alexandria database"}, "ground_state": {"method": "r²SCAN+rVV10", "program": "dft", "energy_above_hull_meV_per_atom": 67, "magnetic_order": "none"}, "notes_on_the_results": {"notes": ["The free electrons' plasma energy is 4.90 eV (4.5 along a, 5.5 along b and 4.6 along c). The plasmon is given for light polarised along b, where the crystal conducts best. That polarisation's ε₁ first rises through zero at 0.64 eV, but with an ε₂ of 64 that is too damped to count as a plasmon. The lowest zero that is sharp, or has little loss, is the plasmon at 16.81 eV.", "Up to 8 eV, the mean ε₂ of the transitions between bands has local peaks of 101 at 0.9 eV and 4.9 at 7.0 eV. For light polarised along b, the ε₂ of the transitions between bands is already over 1 at 0.3 eV, the lowest energy that is looked at, so no onset is given. A clear window, in which it stays under 1 just above the plasmon, is looked for only where the plasmon lies under 5 eV.", "The absorption of a small sphere of it in water has no strong, clear peak between 0.5 and 5 eV, but rises to 209 μm² per μm³ by 5 eV. The sphere's plasmon needs ε₁ near −3.5 and a small ε₂.", "From 0.47 eV to 0.63 eV, ε₁ is negative for one polarisation and positive for another. But to count as hyperbolic it has to be larger in size than ε₂ in both, and no such range is 0.05 eV wide. Within that stretch it comes nearest at 0.53 eV, where ε is 29 + 58i along a, −34 + 62i along b and 14 + 49i along c."]}, "run_times": {"this_property": ["r²SCAN+rVV10 single point with independent-particle optics (8 atoms, 324 k-points, 120 bands, k·p interpolation between the k-points): 1.9 min on 4 vCPUs (AMD EPYC)."]}}